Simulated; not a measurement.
{"film": "amorphous In–Ga–Zn oxide (In:Ga:Zn = 10:1:1)", "defect": "two H in an oxygen vacancy", "method": "Plane-wave PAW DFT in VASP 6.6.1, with the potentials In_d, Ga_d_GW, Zn, O and H, at 450 eV, in a periodic amorphous cell of about 72 metal atoms, made self-consistent at the one k-point (¼, ¼, ¼). Each run begins with a rough one in PBEsol, which in a charged cell gives a BRMIX warning, as it starts from neutral atoms. Every run is a single point at a structure that r²SCAN relaxed in our DFT code, in a cell that a learned potential had quenched. A defect's structure is a minimum from a search about one site. It needn't be the lowest there, nor its charge the stable one. The cell has one defect for about 100 O, and a uniform background cancels any charge. Its O are matched to the perfect film's by the least movement, which also names any vacant site, and a distance from the defect is from the nearest of that site and its H. r²SCAN and LAK are meta-GGAs, and HSE06 is a screened hybrid. A shift is a core electron's binding energy, as XPS sees it, less its element's mean in the perfect cell. An initial-state shift has no hole, and is that of the depth of r²SCAN's 1s level, for the metals too. A shift with the hole comes from the cost in total energy of taking an electron from one atom's O 1s, In 3d, Ga 2p or Zn 2p shell and out of the cell, while the valence electrons relax, without spin, and the atoms and the other core electrons are held. That cost less the 1s level's depth is set against its mean over eight O, or two atoms of that metal, drawn at random from the perfect cell, and the difference is added to the initial-state shift. A defect's cell is aligned with the perfect one on the levels of the half of the atoms that lie furthest from the defect. The atoms described are any hydroxyl's O, the nearest metal to any H on metal and, where electrons are trapped, the nearby metal or pair of metals whose spheres gain most s electrons in r²SCAN. Beside an H, those must also match the metals that hold the electrons in our DFT code. If that leaves no O or no metal, the most changed one is added, which is that within 4 Å whose 1s level the defect moves most, up or down. In, Ga and Zn count as bonded to O within 2.65, 2.35 and 2.5 Å, and to H within 2.45, 2.2 and 2.25, and H to O within 1.3.", "film's_making": "The film is modelled by 7 cubic, periodic and stoichiometric cells of 177 atoms, with no surface and no hydrogen of their own. A learned potential cooled each from a melt, at 30 K/ps from 1,900 to 700 K, at no pressure. Most compositions were cooled more slowly, but those like this one then tend to crystallise. 1 more of this film's cells was dropped for beginning to crystallise. r²SCAN relaxed the cells to zero pressure, though a cube keeps a shear stress of about 1 GPa, and aged them: it put a vacancy (neutral, and +2) or a proton at each O, or a hydride beside each metal atom, relaxed, undid that and relaxed again, and kept any form that was over 0.04 eV lower with no O–O or metal–metal bond. A wider search can still find lower ones. A sputtered or ALD film isn't made so, and its structure may differ.", "known_errors": "An initial-state shift can have the wrong sign beside a defect: in our first 450 or so defects, r²SCAN's hole added 0.4 to 1.0 eV at a hydroxyl, and took 0.3 to 1.0 eV from a metal with trapped electrons, 0.2 ± 0.1 from a hydride's metal and 0.1 ± 0.2 from an O beside a vacancy. Beside a charged defect that was alone, with no free carriers, the shifts would be roughly 0.2 eV higher for each positive charge and lower for each negative one, which can be 100% of them, and that isn't added. The few drawn atoms leave the zero of the shifts with a hole unsure by about 0.04 eV, or 8% of a shift of 0.5 eV. In five defects' cells, a cutoff of 600 eV or four k-points moved r²SCAN's shifts by at most 0.01 eV, or 2% of their mean size. Between gases, such shifts were within about 5% of those of PySCF with all electrons, though each metal had only two or three gases. No larger cell was tried, and no second code has repeated a film.", "lab_check": "Against hydroxyls' measured O 1s shifts in eight crystalline hydroxides and oxyhydroxides, r²SCAN's were 14% (0.16 eV) off on average, mostly too small, which passes our bar of 25%. LAK's and HSE06's were 12% off. In amorphous InGaZnO₄, ZnGa₂O₄ and ZnAl₂O₄, seven separations of O 1s from a metal's line, less the same in that metal's own oxide, were 92% (0.23 eV) off in r²SCAN, which misses that bar, though the sources themselves scatter by 0.1 to 0.3 eV. The shifts of metal–metal bonds in GaSe and InSe had the right sign and were 33% too small, but are too few for a test. No shift at a vacancy or a hydride was checked.", "series": "XPS shifts: pairs of H in oxygen vacancies in amorphous In–Ga–Zn oxide (In:Ga:Zn = 10:1:1)", "cell": {"name": "cell 4, site 117", "atoms_with_no_defect": "In60 Ga6 Zn6 O105", "side_Å": 13.36, "film's_density_g/cm³": 6.57}, "charge": "0", "hydrogen_is": "two H on metals", "metals_about_the_vacant_site_in_the_perfect_film": "In3", "atoms_within_4_Å_of_the_defect_or_described_below,_by_their_numbers_in_this_cell,_xyz_in_Å": "the vacant site: -0.51 -0.19 -1.67; H 176: 0.00 0.00 0.00; H 177: -0.70 -0.04 -2.32; In 59: -1.49 0.94 -0.96; In 51: 0.66 -1.67 -0.43; In 33: 0.86 0.54 -3.33; O 89: 1.58 -1.26 -2.40; In 44: -2.49 -0.03 -4.05; O 79: -0.60 0.45 -4.77; O 173: -2.72 1.41 -2.59; O 98: -1.17 -2.34 0.62; O 154: 2.35 -0.96 1.02; O 156: -0.74 2.73 -0.18; O 103: 1.56 1.78 -1.75; O 116: -0.12 1.32 2.55; O 112: -2.91 0.14 0.29; In 38: 1.96 1.03 2.00; O 93: -0.31 -3.14 -2.15; O 150: -2.97 -1.82 -3.21; Ga 61: -2.49 -1.33 1.32; Ga 65: 1.03 3.15 -0.64; In 10: 0.70 -2.76 -3.91; O 119: 2.09 2.94 0.87; O 100: 1.18 -3.60 0.25; O 147: 1.45 -1.32 -5.22; In 17: -1.33 3.13 1.77; O 84: -2.27 -0.77 3.05; In 25: -0.38 -0.63 3.82", "atoms": [{"line": "O 1s of atom 89", "is": "the most changed O within 4 Å", "neighbours_(and_how_many_O_each_metal_has)": "Zn at 1.94 Å (4 O), In at 2.15 Å (4 O), In at 2.21 Å (5 O), In at 2.30 Å (5 O)", "from_the_defect_Å": 2.46, "in_the_perfect_film": "Zn at 1.89 Å (4 O), In at 2.14 Å (5 O), In at 2.21 Å (6 O), In at 2.21 Å (5 O)", "moved_from_there_Å": 0.21, "initial-state_shift_in_r²SCAN_eV": 0.41, "of_which_the_change_from_the_perfect_film_eV": 0.35, "shift_with_the_hole_eV": {"r²SCAN": 0.37, "LAK": 0.36, "HSE06": 0.38}}, {"line": "In 3d of atom 51", "is": "the nearest metal to an H on metal", "neighbours": "O at 2.11, 2.21, 2.22, 2.34 and 2.46 Å; H at 1.84 Å; nearest metal In at 3.36 Å", "from_the_defect_Å": 1.84, "in_the_perfect_film": "O at 2.12, 2.16, 2.16, 2.21, 2.25 and 2.40 Å; nearest metal In at 3.33 Å", "moved_from_there_Å": 0.21, "initial-state_shift_in_r²SCAN_eV": 0.5, "of_which_the_change_from_the_perfect_film_eV": 0.56, "shift_with_the_hole_eV": {"r²SCAN": 0.3, "LAK": 0.33, "HSE06": 0.3}}, {"line": "In 3d of atom 59", "is": "the nearest metal to an H on metal", "neighbours": "O at 2.05, 2.09 and 2.09 Å; H at 1.85 and 2.01 Å; nearest metal In at 3.36 Å", "from_the_defect_Å": 1.66, "in_the_perfect_film": "O at 2.01, 2.03, 2.04 and 2.06 Å; nearest metal In at 3.39 Å", "moved_from_there_Å": 0.38, "initial-state_shift_in_r²SCAN_eV": 0.5, "of_which_the_change_from_the_perfect_film_eV": 0.39, "shift_with_the_hole_eV": {"r²SCAN": 0.29, "LAK": 0.25, "HSE06": 0.34}}], "other_atoms_within_4_Å": {"columns": "the atom (and its neighbours), its distance from the defect in Å, its initial-state shift in r²SCAN, and the change in that from the perfect film, in eV", "rows": ["In 33 (4 O and 1 H, was 5 O) 1.95 0.24 0.41", "In 44 (4 O) 2.49 -0.10 -0.01", "O 79 (In3) 2.51 -0.06 -0.07", "O 173 (In3) 2.51 -0.02 -0.28", "O 98 (In2Ga) 2.69 -0.17 -0.07", "O 154 (In4, was In3) 2.73 0.19 0.18", "O 156 (In2Ga) 2.83 0.72 -0.14", "O 103 (In2Ga) 2.86 0.16 0.13", "O 116 (In4) 2.87 -0.20 -0.04", "O 112 (In2Ga) 2.93 0.09 -0.06", "In 38 (6 O) 2.99 0.25 0.14", "O 93 (In4) 3.00 0.14 0.09", "O 150 (In2Zn) 3.02 -0.57 -0.07", "Ga 61 (4 O) 3.12 -0.19 0.01", "Ga 65 (4 O) 3.38 0.31 0.00", "In 10 (5 O) 3.45 0.26 0.18", "O 119 (In3Ga) 3.71 0.41 0.01", "O 100 (In4) 3.79 0.12 0.09", "O 147 (In3) 3.83 0.11 0.23", "In 17 (5 O) 3.83 0.46 0.03", "O 84 (In2Ga) 3.88 -0.17 0.02", "In 25 (6 O) 3.89 -0.04 -0.02"]}, "initial-state_shifts_in_r²SCAN_of_the_cell's_104_O": {"mean_change_from_the_perfect_film_of_the_15_within_4_Å_eV": 0.02, "greatest_eV": {"here": 0.72, "at_the_same_sites_in_the_perfect_film": 0.85}, "number_over_+0.8_eV": {"here": 0, "at_the_same_sites_in_the_perfect_film": 1}}, "mean_seconds_for_one_hole_on_16_vCPUs,_with_the_last_two_starting_from_r²SCAN's_orbitals": {"the start in PBEsol": 295, "r²SCAN": 443, "LAK": 574, "HSE06": 2977}, "run_times": ["r²SCAN ground state, with core levels and field gradients, in VASP, 2 runs (177 to 178 atoms): 661 to 697 s each on 16 vCPUs (AMD EPYC, Intel Xeon).", "single points with a core hole in r²SCAN, then LAK, then HSE06, in VASP, 3 runs (178 atoms): 3,647 to 5,044 s each on 16 vCPUs (AMD EPYC, Intel Xeon).", "LAK ground state, with core levels and field gradients, in VASP (178 atoms): 1,065 s on 16 vCPUs (Intel Xeon).", "HSE06 ground state, with core levels and field gradients, in VASP (178 atoms): 4,051 s on 16 vCPUs (AMD EPYC)."]}